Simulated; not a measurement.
{"formula": "HoTiSi", "space_group": "P4/nmm", "property": "magnetic moments under pressure", "method": {"name": "r²SCAN, from cells of slightly less and more volume with the shape and atoms relaxed, at 0 K", "program": "our DFT code", "known_error": "In our tests of r²SCAN on three strongly magnetic metals, the net moment's fall with pressure was within 12% of the measured one in two of them, but three times too small in YFe₂, and in 29 crystals whose d ln m/d ln V was 1 or more, another meta-GGA found no magnetic order in half, and typically differed by a factor of two in the rest; none of those tests used our PAW files with 4f in the core."}, "notes": ["The remaining notes are on the crystal's structure and ground state.", "Ho is calculated as trivalent, with its 4f electrons held in the core, so their moment and levels are left out. Its PAW file is pslibrary's, regenerated with an added f projector that was set by agreement with VASP.", "r²SCAN can give a metal moments that are too large, or that the real one lacks, and can choose the wrong order."], "structure": {"origin_choice": 2, "cell": {"a": 4.002, "c": 7.605}, "sites": [["Ho", "2c", 0.25, 0.25, 0.3483], ["Ti", "2a", 0.75, 0.25, 0], ["Si", "2c", 0.25, 0.25, 0.7608]], "relaxed_in": "r²SCAN", "starting_structure": "a calculated one from the Materials Project"}, "values": {"log_moment_slope_with_log_volume": 0.45, "hydrostatic_bulk_modulus_GPa": 97.2}, "ground_state": {"method": "r²SCAN", "program": "our DFT code", "energy_above_hull_meV_per_atom": 0, "magnetic_order_without_4f_moments": "ferromagnetic"}, "notes_on_the_results": {"notes": ["With 2% less and more volume (steps of 0.02 in ln V), and the shape and atoms relaxed, in the same magnetic order, the pressure changes by +2.02 and −1.86 GPa, which is a bulk modulus of 97.2 GPa. Each 1% of volume changes a by 0.33% and c by 0.34%.", "The integral of the spin density's size, which is 0.45 μB per atom, changes by −0.92% when squeezed and by +0.86% when stretched, so d ln m/d ln V is 0.45. The net moment changes by −0.006 and +0.006 μB per formula unit."]}, "run_times": {"this_property": ["Our DFT code, r²SCAN relaxation in a fixed cell, 5 runs (6 atoms, 720 k-points, spin-polarised): from 16 s (3 steps) to 28 s (4 steps) on 16 vCPUs (AMD EPYC), summing to 1.7 min."]}}